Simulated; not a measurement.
{"formula": "Lu5NiPb3", "space_group": "P6_3/mcm", "property": "phonon spectrum", "method": {"name": "harmonic phonons by finite displacements in r²SCAN", "program": "Our DFT code for the forces and phonopy 4.13 for the interpolation, with our own scripts for the force constants and sums", "known_error": "In our tests of r²SCAN, 11 of 136 crystals with a measured structure had an imaginary mode, and in 7 crystals whose lowest mode was at 20i to 73i cm⁻¹, VASP's lay within 9 cm⁻¹ of it."}, "notes": ["The force constants are from frozen waves at 4 distinct wavevectors, on a superlattice that is at least 13 Å across.", "The electrons are smeared by 0.15 eV, which weakens any anomaly that comes from the Fermi surface.", "The zone's boundary is listed only where a wave doubles the cell.", "In a metal an imaginary mode can depend on the functional: in our test on a compound without moments, one of about 70i cm⁻¹ in r²SCAN was a real 75 in PBEsol.", "The k-points can move a metal's low modes far: in our tests a denser mesh raised one by half in one metal, and made a large imaginary one real in another.", "The dispersion's lines are in the reciprocal axes of the conventional cell, and run from Γ up to the wave that doubles the primitive cell. A point with * is interpolated, which is least sure for the lowest branches, and can make a real mode imaginary.", "A negative frequency is an imaginary one.", "The vibrations are calculated without spin–orbit coupling, which can shift them with such heavy atoms."], "caution": "Some of these results are doubtful; see the notes after them.", "values": {"has_imaginary_modes": true, "most_imaginary_frequency_cm-1": -38, "most_imaginary_at": "M", "highest_frequency_cm-1": 168, "optical_frequencies_at_gamma_cm-1": [-33, -12, -12, 35, 35, 48, 48, 51, 54, 54, 56, 56, 66, 66, 70, 71, 71, 76, 76, 76, 76, 77, 79, 79, 79, 89, 89, 92, 98, 98, 101, 101, 111, 111, 111, 113, 113, 115, 119, 119, 122, 125, 125, 139, 139, 151, 151, 152, 154, 168, 168], "frequencies_at_zone_boundary_cm-1": {"M": [-38, -10, 18, 35, 36, 39, 39, 40, 42, 48, 53, 53, 54, 58, 59, 59, 60, 67, 68, 68, 70, 73, 74, 80, 81, 81, 82, 84, 85, 89, 93, 94, 99, 100, 101, 101, 102, 109, 110, 112, 120, 121, 122, 125, 125, 128, 139, 139, 152, 152, 153, 155, 166, 167], "L": [23, 23, 25, 25, 34, 34, 45, 45, 47, 47, 51, 51, 56, 56, 59, 59, 60, 60, 69, 69, 76, 76, 80, 80, 83, 83, 87, 87, 91, 91, 94, 94, 97, 97, 103, 103, 104, 104, 111, 111, 115, 115, 123, 123, 125, 125, 125, 125, 150, 150, 159, 159, 160, 160], "A": [26, 26, 26, 26, 38, 38, 42, 42, 42, 42, 49, 49, 49, 49, 61, 61, 71, 71, 71, 71, 72, 72, 81, 81, 81, 81, 81, 81, 91, 91, 91, 91, 94, 94, 98, 98, 113, 113, 113, 113, 113, 113, 120, 120, 120, 120, 128, 128, 152, 152, 160, 160, 160, 160]}, "dispersion_cm-1": {"(ζ, 0, 0)": {"ζ = 0": [-33, -12, -12, 0, 0, 0, 35, 35, 48, 48, 51, 54, 54, 56, 56, 66, 66, 71, 71, 71, 76, 76, 76, 76, 77, 79, 79, 79, 89, 89, 92, 98, 98, 101, 101, 111, 111, 111, 113, 113, 115, 119, 119, 122, 125, 125, 139, 139, 151, 151, 152, 154, 168, 168], "ζ = 1/4*": [-36, -11, 8, 19, 22, 36, 37, 41, 44, 46, 47, 53, 55, 57, 57, 62, 64, 66, 67, 70, 72, 73, 74, 80, 81, 82, 83, 83, 87, 87, 93, 97, 100, 101, 101, 102, 105, 109, 110, 116, 117, 121, 122, 124, 125, 126, 139, 139, 151, 152, 152, 155, 167, 167], "ζ = 1/2": [-38, -10, 18, 35, 36, 39, 39, 40, 42, 48, 53, 53, 54, 58, 59, 59, 60, 67, 68, 68, 70, 73, 74, 80, 81, 81, 82, 84, 85, 89, 93, 94, 99, 100, 101, 101, 102, 109, 110, 112, 120, 121, 122, 125, 125, 128, 139, 139, 152, 152, 153, 155, 166, 167]}, "(ζ, ζ, 0)": {"ζ = 0": [-33, -12, -12, 0, 0, 0, 35, 35, 48, 48, 51, 54, 54, 56, 56, 66, 66, 71, 71, 71, 76, 76, 76, 76, 77, 79, 79, 79, 89, 89, 92, 98, 98, 101, 101, 111, 111, 111, 113, 113, 115, 119, 119, 122, 125, 125, 139, 139, 151, 151, 152, 154, 168, 168], "ζ = 1/3*": [-36, 12, 12, 38, 39, 41, 41, 41, 41, 41, 47, 47, 56, 56, 60, 62, 62, 68, 68, 69, 74, 75, 75, 75, 82, 82, 83, 86, 86, 92, 92, 93, 93, 96, 96, 97, 105, 113, 113, 116, 116, 121, 121, 125, 125, 128, 139, 139, 152, 152, 152, 155, 166, 166], "ζ = 1/2": [-38, -10, 18, 35, 36, 39, 39, 40, 42, 48, 53, 53, 54, 58, 59, 59, 60, 67, 68, 68, 70, 73, 74, 80, 81, 81, 82, 84, 85, 89, 93, 94, 99, 100, 101, 101, 102, 109, 110, 112, 120, 121, 122, 125, 125, 128, 139, 139, 152, 152, 153, 155, 166, 167]}, "(0, 0, ζ)": {"ζ = 0": [-33, -12, -12, 0, 0, 0, 35, 35, 48, 48, 51, 54, 54, 56, 56, 66, 66, 71, 71, 71, 76, 76, 76, 76, 77, 79, 79, 79, 89, 89, 92, 98, 98, 101, 101, 111, 111, 111, 113, 113, 115, 119, 119, 122, 125, 125, 139, 139, 151, 151, 152, 154, 168, 168], "ζ = 1/4*": [-13, 13, 13, 22, 22, 32, 38, 38, 44, 44, 52, 52, 52, 55, 55, 68, 68, 71, 71, 74, 74, 74, 75, 75, 79, 79, 80, 82, 87, 91, 94, 95, 95, 97, 97, 106, 111, 111, 114, 114, 117, 119, 119, 120, 123, 123, 130, 136, 152, 153, 154, 154, 166, 166], "ζ = 1/2": [26, 26, 26, 26, 38, 38, 42, 42, 42, 42, 49, 49, 49, 49, 61, 61, 71, 71, 71, 71, 72, 72, 81, 81, 81, 81, 81, 81, 91, 91, 91, 91, 94, 94, 98, 98, 113, 113, 113, 113, 113, 113, 120, 120, 120, 120, 128, 128, 152, 152, 160, 160, 160, 160]}}, "density_of_states": {"bin_width_cm-1": 10, "percent_of_modes": [1, 2, 3, 5, 7, 9, 7, 9, 10, 10, 7, 6, 10, 2, 0, 8, 4], "percent_imaginary": 1.5}, "mean_frequency_cm-1": null, "zero_point_energy_meV_per_atom": null, "vibrational_entropy_J_per_K_mol_atoms": null, "isochoric_heat_capacity_J_per_K_mol_atoms": null}, "structure": {"cell": {"a": 8.919, "c": 6.533}, "sites": [["Lu", "4d", "1/3", "2/3", 0], ["Lu", "6g", 0.2364, 0, 0.25], ["Ni", "2b", 0, 0, 0], ["Pb", "6g", 0.6001, 0, 0.25]], "relaxed_in": "r²SCAN", "starting_structure": "a calculated one from the Materials Project"}, "ground_state": {"method": "r²SCAN", "program": "our DFT code", "energy_above_hull_meV_per_atom": 12, "magnetic_order": "none"}, "notes_on_the_results": {"notes": ["The imaginary modes weren't calculated again with more k-points, although too few can make one where the bands are steep.", "There are imaginary modes at 2 of the 4 wavevectors that were calculated. The lowest calculated mode is 38i cm⁻¹ at M. It has 52% of its kinetic energy on Lu and 40% on Ni. Ni moves furthest. So the crystal, as calculated, would distort at 0 K, unless zero-point motion prevents it. Heat can make such a structure stable, which harmonic phonons can't show.", "The sums over the modes don't count as values, since they need every mode to be real. With every imaginary mode, which is 1.5% of all, taken as a real one of the same size, the sums over the zone give a mean frequency of 87 cm⁻¹, a zero-point energy of 16.2 meV per atom, and at 298 K an entropy of 50.2 and a heat capacity of 24.5 J/(K·mol of atoms). The lowest gap in the spectrum runs from 139 to 150 cm⁻¹."]}, "run_times": {"this_property": ["Our DFT code, r²SCAN single point, 30 runs: from 17 s (18 atoms, 288 k-points) to 19 min (36 atoms, 144 k-points) on 16 vCPUs, summing to 2.3 h.", "phonopy, phonon spectrum and thermal properties from given force constants (18 atoms): 2 s on 4 vCPUs (AMD EPYC).", "phonopy, phonon density of states from given force constants (18 atoms): 2 s on 4 vCPUs (AMD EPYC).", "phonopy, phonon dispersion from given force constants (18 atoms): 2 s on 4 vCPUs (AMD EPYC).", "Together these used 37 vCPU-hours."]}}